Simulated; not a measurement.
{"material": "amorphous Zn₅₉In₄₁ oxide", "nominal_atomic_percent": {"In": 18.59, "O": 54.65, "Zn": 26.76}, "how_its_cells_were_made": "The learned potential PET-MAD-S 1.6 cooled 6 melts of about 97 atoms (starting temperature 2800 to 3500 K) at 64 to 190 K/ps, with its pressure corrected to DFT's, to 45% of their starting temperature, and then to 300 K in a few ps. VASP, in r²SCAN+rVV10 without spin, then relaxed each glass's atoms and volume at 0 K. Springs kept the hot anions from pairing. So fast a quench leaves more disorder than a real glass has, and the composition may really crystallise or unmix.", "cell": "Number 3 of 6. One cell's values scatter about the glass's.", "atoms_in_the_cell": {"In": 18, "O": 53, "Zn": 26}, "structure": {"method": "A learned potential's quench, last relaxed in r²SCAN+rVV10 by our DFT code.", "cubic_cell_side_angstrom": 10.76, "positions_angstrom": {"In": [[9.85, 6.37, 4.21], [2.29, 5.97, 3.24], [7.08, 8.63, 5.43], [8.28, 2.11, 1.4], [1.54, 6.68, 7.05], [8.83, 0.98, 7.67], [4.62, 7.58, 0.65], [0.06, 0.22, 2.31], [3.28, 9.51, 6.98], [2.18, 4.5, 9.38], [9.88, 8.8, 7.25], [5.23, 4.41, 0.3], [5.95, 5.73, 3.34], [4.92, 6.43, 8.47], [1.23, 9.15, 9.71], [2.86, 0.92, 4.65], [3.06, 2.64, 1.87], [3.27, 1.17, 9.63]], "O": [[6.89, 0.56, 1.15], [6.11, 6.12, 1.25], [7.36, 1.61, 6.21], [7.2, 9.96, 3.87], [8.89, 2.43, 9.18], [8.28, 4.44, 7.26], [5.47, 9.8, 6.78], [3.5, 3.29, 10.56], [5.08, 2.95, 6.11], [5.99, 4.69, 9.0], [8.04, 6.42, 3.18], [4.43, 1.37, 3.38], [0.62, 9.48, 0.85], [10.35, 1.91, 6.55], [3.36, 0.81, 0.9], [0.17, 6.43, 2.35], [3.0, 9.54, 4.66], [1.67, 4.1, 2.55], [0.51, 5.02, 7.74], [1.48, 1.46, 3.13], [3.51, 7.43, 7.14], [10.36, 10.2, 8.8], [8.59, 5.69, 10.35], [3.29, 7.41, 2.27], [8.93, 7.46, 8.51], [3.96, 5.42, 4.56], [7.59, 10.65, 9.14], [8.95, 7.41, 5.77], [9.16, 1.55, 3.35], [10.15, 4.32, 4.78], [5.28, 9.19, 1.77], [6.86, 3.08, 0.16], [5.59, 7.64, 4.24], [3.46, 4.74, 7.71], [3.08, 0.78, 6.73], [5.92, 7.96, 9.67], [0.4, 4.34, 10.41], [9.96, 1.12, 0.59], [6.9, 3.99, 4.25], [9.09, 3.97, 1.94], [8.54, 10.05, 6.34], [10.53, 9.27, 3.47], [3.06, 9.87, 9.1], [1.6, 2.24, 8.95], [1.19, 6.72, 4.91], [8.58, 8.7, 0.79], [3.77, 6.05, 10.23], [5.14, 1.54, 8.71], [4.72, 3.95, 2.35], [1.13, 8.81, 6.65], [2.09, 2.83, 5.4], [1.07, 7.19, 9.12], [6.25, 6.97, 6.85]], "Zn": [[7.02, 3.53, 6.19], [8.72, 3.47, 3.82], [8.17, 5.67, 1.44], [10.09, 3.83, 6.75], [4.62, 6.85, 5.68], [1.16, 8.77, 4.64], [7.27, 9.47, 2.04], [0.73, 3.1, 4.06], [0.08, 4.68, 1.47], [4.9, 3.38, 8.1], [10.65, 2.42, 9.92], [7.82, 7.51, 10.13], [9.16, 10.24, 10.39], [10.27, 5.98, 9.34], [10.31, 8.15, 1.75], [8.05, 6.31, 7.17], [5.52, 1.01, 6.73], [1.42, 1.84, 7.06], [6.28, 9.44, 8.48], [7.88, 4.09, 9.34], [5.04, 0.36, 1.74], [6.61, 1.34, 10.02], [3.44, 4.07, 5.84], [8.27, 0.54, 4.74], [5.41, 2.87, 3.93], [4.22, 8.76, 3.37]]}}, "density": {"method": "The volume that VASP's r²SCAN+rVV10 gave after the learned potential's quench.", "known_error": "It was 4% from the measured density (root mean square) in 45 oxide glasses and dense films.", "g_per_cm3": 6.15}, "thermal_conductivity": {"method": "Calculated by the harmonic theory of Allen and Feldman, in r²SCAN+rVV10 without spin, by our plane-wave PAW DFT code. That relaxed the cell's atoms again at its volume, to 0.003 eV/Å, and found its force constants by perturbation theory, at 500 eV and Γ. They were interpolated to 4×4×4 wavevectors, with the long-ranged forces of the Born charges. A mode's diffusivity sums its couplings to the others by the heat flux, and we gave that sum's delta function a Gaussian's standard deviation of 0.97 meV, which is four spacings of the lower half of the modes. The modes have Bose–Einstein statistics, and the structure is frozen at every temperature. Anharmonicity, the long free paths of sound waves, any electrons' heat and a film's interfaces are left out.", "known_error": "It usually reads low, and it failed its check on films. For about 55 bulk oxide glasses at room temperature, it gave a median 0.8 of the measured value, and 0.65 to 1.1 for eight in ten. About a quarter of those were measured as diffusivities, which we multiplied by our own heat capacities. For 19 oxide and nitride films the median was 0.8 too, but that range was 0.5 to 1.6, and it predicted the changes between one laboratory's films no better than assuming none. In–Zn and In–Ga–Zn oxides read 0.45 to 0.75, and no oxide of Hf or Zr could be checked. Other temperatures are nearly unchecked, and the cold values can be much lower still, as Si₃N₄'s was at 100 K.", "at_300_k_w_per_m_k": 0.747, "along_x_y_and_z_at_300_k_w_per_m_k": [0.737, 0.726, 0.779], "by_temperature_w_per_m_k": {"100 K": 0.444, "150 K": 0.567, "200 K": 0.651, "250 K": 0.708, "300 K": 0.747, "400 K": 0.794, "500 K": 0.818, "600 K": 0.833}}, "dielectric_response": {"method": "Perturbation theory in r²SCAN+rVV10 by our DFT code, on a shifted 2×2×2 mesh, with the ions' part from the harmonic modes at Γ. One soft mode can dominate that part in a cell.", "known_error": "These weren't themselves checked against measurements. In 356 oxide cells both constants were a median 2% above those of a method in VASP, whose static constant erred by about 25% against measured oxides. That one was 1.6 to 1.8 times too high for five of nine films with much La or Zr, and only 0.4 to 0.6 of the four highest measured constants, those of Nb₂O₅, SrTa₂O₆, LaLuO₃ and a bismuth borate.", "electronic_dielectric_constant": 4.48, "static_dielectric_constant": 13.5, "mean_born_charges_e": {"In": 3.18, "O": -2.1, "Zn": 2.08}}, "notes_on_the_results": {"remarks": ["1 of the 6 melts showed Bragg peaks at first, and ended amorphous only when cooled again, faster."]}, "run_times": ["r²SCAN+rVV10 relaxation, perturbation theory with a field and Allen–Feldman sums in our DFT code (97 atoms): 663 s on 16 vCPUs (AMD EPYC)."]}